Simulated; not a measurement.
{"fragment": "CO2", "formula": "CO2", "face": "tetragonal MoSi₂(110)", "about": "Part of a network of reactions for the thermal atomic layer deposition of MoSi2 on itself. The slab was cut from the crystal at rev-vdW-DF2's lattice (a = 3.215, c = 7.867 Å), and is 6.8 Å thick, with its lowest 50% of atoms held and Mo and Si outermost. In rev-vdW-DF2 its surface energy is 8% above that of the lowest face that was tried, (112), at chemical potentials midway between those of the film's equilibria with its two neighbouring solids. In rev-vdW-DF2's tests of this slab with Cl, CO and an adatom, a finer k-mesh than the energies' moved an energy of adsorption by up to 0.005 eV (0.2%), a wider cell (where the site was the same) by 0.007 eV (0.3%), and more held layers by 0.04 eV (2.1%), where the percentages are of those energies' mean size. The film is taken to be this form of the crystal, though it may grow in another, or be amorphous.", "method": "Plane-wave PAW DFT. rev-vdW-DF2 made the structures and vibrations, from starts that learned potentials proposed, and r²SCAN+rVV10, optB88-vdW and RPBE are single points on those structures. optB88-vdW is close kin to rev-vdW-DF2, so their agreement shows little, and RPBE has no dispersion, so it binds large fragments too weakly. A star marks what is adsorbed. Each fragment is alone in its cell on a clean face, where a film that grows is crowded and rough. Energies are electronic, with no zero-point energy unless they say so. The slab is Mo28Si56, with its lowest 42 atoms held, in a cell of 1.25 nm² by 25 Å, with a dipole correction. Its k-mesh is 2×2 shifted for structures and 3×3 for energies, which are extrapolated from a Gaussian smearing of 0.2 eV. Each energy had a search for lower electronic states. rev-vdW-DF2's also tested for a magnet, and the other methods have spin only where it found one. Free molecules and solids were relaxed in rev-vdW-DF2 too, in cells and meshes of their own, and each method has one cutoff for them and the slab. Atoms count as bonded within 1.22 times the sum of their covalent radii plus 0.1 Å, and hollows of different stacking aren't told apart. Wavenumbers are with the slab held still, so by the reduced mass the stretch of a bond to one of its atoms is too low, by up to about half where that atom is much the lighter.", "search": "The learned potential PET-MAD relaxed 112 starts, which were made by docking it at random sites. It then tried 64 changes to the lowest. Another learned potential relaxed 144 more starts. DFT relaxed 5 of the proposed structures.", "known_errors": ["Against 9 binding energies of H, O and small molecules on Ru, Rh and Ir, derived from measurements, the mean absolute error was 0.33 eV (29% of the mean size) in rev-vdW-DF2, 0.49 (43%) in r²SCAN+rVV10, 0.33 (29%) in optB88-vdW and 0.29 (25%) in RPBE. In rev-vdW-DF2, all of them were too strong. RPBE's error is mostly that of NH₃ and two alkanes, which it binds too weakly or not at all. In rev-vdW-DF2, 7 differences between them of over 0.2 eV (0.61 on average) were 25% off, and 100% had the right sign. So rev-vdW-DF2 missed our pass mark (0.2 eV and 25%, with differences under 50% off and 85% right in sign). Trends between faces are barely tested. No measured case had a halogen, a precursor or a large ligand, or was on Mo or a compound.", "A random 75 early fragments were searched again, about three times as hard and from another seed. In rev-vdW-DF2 that found a state over 0.1 eV lower (3% of a mean formation energy) in 6 of them, by at most 0.8 eV. The larger ones among them had had about 50 to 65 starts on PET-MAD, where later ones have 112."], "first_starts_that_became_something_else_on_PET-MAD": {"CO* + O*": 16}, "adsorption_energy_eV": {"reaction": "CO2(g) → CO2*", "rev-vdW-DF2": -0.94, "r²SCAN+rVV10": -1.12, "optB88-vdW": -0.94, "RPBE": -0.01, "range": "1.11 eV, 148% of their mean size (0.18 eV without RPBE)", "signs": "too near zero to tell"}, "formation_energy_eV": {"reaction": "2 H2O(g) + CH4(g) → CO2* + 4 H2(g)", "rev-vdW-DF2": 1.04, "r²SCAN+rVV10": 1.21, "optB88-vdW": 0.93, "RPBE": 2.01, "range": "1.08 eV, 83% of their mean size (0.28 eV without RPBE)", "signs": "agree"}, "desorption": {"about": "Whole, by detailed balance with an ideal gas, assuming that every collision sticks with no barrier, on 15 sites a nm². It may react sooner. The adsorbate's atoms vibrate harmonically on a rigid slab, with imaginary modes and those under 50 cm⁻¹ raised to that, which understates the entropy of what is loosely bound.", "°C": [200, 300, 400], "rev-vdW-DF2_zero_point_change_on_adsorbing_eV": -0.01, "free_energy_of_adsorption_at_10_Pa_eV": {"rev-vdW-DF2": [0.25, 0.51, 0.76], "r²SCAN+rVV10": [0.08, 0.34, 0.59], "optB88-vdW": [0.26, 0.51, 0.76]}, "log10_rate_constant_per_s": {"rev-vdW-DF2": [6.8, 8.5, 9.7], "r²SCAN+rVV10": [5.0, 7.0, 8.4], "optB88-vdW": [6.8, 8.6, 9.7], "range": [1.8, 1.6, 1.3]}, "unbound_at_this_structure_or_too_weakly_bound_for_a_rate_in": ["RPBE"]}, "in_rev-vdW-DF2": {"bonded": "O to 1 Mo; C to 1 Mo and 2 Si; O to 1 Mo and 1 Si", "bonds_to_the_slab_Å": {"O1–Mo(s)": [2.24], "C2–Si(s)": [1.88, 2.4], "C2–Mo(s)": [2.35], "O3–Si(s)": [1.78], "O3–Mo(s)": [2.4]}, "own_bonds_Å": {"O1–C2": 1.26, "C2–O3": 1.46}, "bader_charge_e": -1.9, "bader_charges_e": {"O1": -1.1, "C2": 0.42, "O3": -1.23}, "work_function_eV": {"clean": 4.45, "with_it": 4.78}, "d_band_centre_of_the_bonded_atoms_when_clean_eV": -0.11, "largest_move_of_a_slab_atom_Å": 0.24, "wavenumbers_cm-1": "192 218 305 359 402 501 571 819 1395", "poses_and_their_eV_above_it_on_the_structures_mesh": [["O to 1 Mo; C to 1 Mo and 2 Si; O to 1 Mo and 1 Si", 0.0], ["O to 1 Mo and 1 Si; C to 1 Si", 0.3], ["O to 1 Mo; C to 1 Mo and 1 Si; O to 1 Si", 0.34], ["O to 1 Mo", 0.59]], "structure_Å": "O1 0.00 0.00 2.07; C2 -0.36 -1.02 1.41; O3 0.47 -2.22 1.45; Mo(s) 0.34 0.69 -0.04; Si(s) 1.35 -1.84 -0.05; Si(s) -1.57 -1.31 0.00; Mo(s) -0.49 -3.82 -0.06"}, "run_times": ["a search for a fragment's poses with the learned potential PET-MAD (87 atoms): 475 s on 16 vCPUs (Intel Xeon).", "relaxations with a learned potential, and not DFT (87 atoms): 14 s on one shared H100.", "rev-vdW-DF2 relaxation of a slab, 6 runs (84 to 87 atoms): 23 to 221 s each on 16 vCPUs (AMD EPYC, Intel Xeon).", "rev-vdW-DF2 single point on a slab, with a search for lower electronic states, 3 runs (84 to 87 atoms): 23 to 408 s each on 16 vCPUs (AMD EPYC).", "r²SCAN+rVV10 single point on a slab, with a search for lower electronic states, 2 runs (84 to 87 atoms): 89 to 164 s each on 16 vCPUs (AMD EPYC, Intel Xeon).", "optB88-vdW single point on a slab, with a search for lower electronic states, 2 runs (84 to 87 atoms): 34 to 112 s each on 16 vCPUs (AMD EPYC, Intel Xeon).", "RPBE single point on a slab, with a search for lower electronic states, 2 runs (84 to 87 atoms): 37 to 96 s each on 16 vCPUs (AMD EPYC, Intel Xeon).", "rev-vdW-DF2 force constants of an adsorbate by finite differences in the DFT code (87 atoms): 559 s on 16 vCPUs (Intel Xeon)."]}